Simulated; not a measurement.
{"title": "Selective deposition: the packing of a layer of AcOH [acetic acid] on Si(100)-(2×1), with one H on each dimer atom", "series": [{"series": "Selective deposition: a layer of AcOH [acetic acid] on each surface", "what_changes": "the surface"}, {"series": "Selective deposition: a layer of each inhibitor on Si(100)-(2×1), with one H on each dimer atom", "what_changes": "the inhibitor"}], "layer": "a layer of C₂H₃O₂ from AcOH, held by O–Si bonds, in place of some of the face's H", "equation": "AcOH + H* → C₂H₃O₂* + H₂", "notation": "A star marks what is bound to the surface.", "method": {"slab": "The slab was cut from the bulk crystal, with 7 atomic layers and an H-capped back. The lowest 2 layers and their H are held. For this record DFT relaxed all but the 32 held atoms of the slab's 80 (Si₅₆H₂₄), in a periodic cell of 10.87 by 10.87 Å at 90° (1.18 nm²) that is 27.5 Å high.", "dft": "Plane-wave PAW DFT, with a cutoff of 540 eV (around which the plane waves fade out), a 2×2 mesh of k-points shifted from Γ by 0.5 and 0.5 of a step, Gaussian smearing of 0.01 eV and a dipole correction. Each gas is one molecule in a box, at the same cutoff. Structures were converged on r²SCAN+rVV10's own forces, nearly always to 0.04 eV/Å, and to 0.1 unless a doubt says otherwise, by our optimiser, in which a learned potential only chooses the next point. Each energy is then a single point with a search for lower electronic states, magnetic ones included. The values in HSE06-D3(BJ), optB88-vdW, rev-vdW-DF2 and ωB97M-V are such single points on r²SCAN+rVV10's structures, and not those methods' own minima or saddles.", "form": "Its form is the product of a first reaction on the clean face: coupling of its O–H with the face's Si–H, which frees H₂.", "search": "Molecules were added one at a time, from 621 starts in all, which the potential PET-MAD (PET-MAD-S 1.6, learned from r²SCAN without spin), with D3(BJ) added, relaxed and ranked. In that search each took the lowest site that was left, and the earlier ones kept theirs, though DFT may have preferred other sites at each coverage. The best were also annealed from 450 K with a second learned potential. At each listed coverage DFT took a few steps from the best few of each search, and relaxed the lowest. A lower packing may exist."}, "known_errors": ["This method's transition states missed our check against measurements: r²SCAN+rVV10 put 18 of 19, mostly of small molecules on silicon and metals, lower against the gas than experiments do, and was off by 0.38 eV on average (76% of their mean size, or 3.7 decades in a rate at 250 °C), and rev-vdW-DF2 by 0.30 eV (59%). A second check judged r²SCAN+rVV10's mean errors by pass marks that we fixed beforehand. Its measurements are mostly of small molecules, and its desorptions mostly of weakly bound ones, near 200 K. The 55 free-energy barriers to desorption from metals were 22% off, mostly too high, which passes, but is no better than guessing one value for all (rev-vdW-DF2 was 30% off, mostly too low, and misses). Without Au and Ag r²SCAN+rVV10's error is 32%, which would miss. The 31 on bare oxides and graphite were 18% off, which passes (rev-vdW-DF2 was 29% off, and misses). The 20 prefactors of desorption were 1.5 decades off, mostly too high, which only just passes, but is no better than guessing one value for all. The 16 free-energy barriers to a first reaction on metals were 26% off, mostly too low, which misses (rev-vdW-DF2 was 26% off, mostly too low, and misses). The 14 free-energy barriers to a layer's decomposition on metals were 51% off, mostly too high, which misses, and is no better than guessing one value for all (rev-vdW-DF2 was 50% off, and misses). The worst was four times too high, in a perfect layer that left its fragments no free site, and 3 more layers gave no value. The 10 chances that a precursor reacts at a collision were 4.2 decades off, too high in 8, which misses, and is no better than guessing one value for all (rev-vdW-DF2 was 4.0 decades off, too high in 8, and misses). About half of those references are our estimates from the dose that saturates a face, whereas the calculation is for its best site. The 12 chances that H₂ or CH₄ reacts at a collision with a metal were 1.6 decades off, too high in 12, which passes (rev-vdW-DF2 was 1.0 decades off, too high in 10, and passes). The 43 full layers' densities were 27% off, which misses. On metals the outcome was right for 42 of 43 molecules that react on heating, and 18 of 27 that leave whole, which misses. Another 5 of its slowest cases hadn't ended. No rate was checked for a precursor of Mo, Ru or Hf, on a native oxide, or for any precursor on a layer.", "Of 30 random early layers that were searched again, twice as hard and from another seed, 28 (nine on conductors) were compared in r²SCAN+rVV10, as the other two had since been given another form. The full layer's count changed in 10 (36%), by one molecule in seven and by two in three, so its density is rough. At the same coverage the mean energy of adding moved by 0.05 eV on average (4% of its mean size), either way. The first molecule's moved by over 0.1 eV in five, and by 0.69 eV (32%) at most.", "This is the flat monohydride, whereas a wafer that was last cleaned in HF is rougher and richer in H.", "Every molecule takes one form, that of the first on the clean face, and counts only if it lies about as close to the face as that. Later reactions, such as further bonds to the face or cross-links, are left out, as are the barriers to adding each molecule. The cell holds a whole number of molecules, so the density comes in steps of 0.85 per nm². A real layer has disorder and gaps that so small a cell can't show.", "Energies are electronic ones, extrapolated to no smearing, with no zero-point, thermal or entropy terms and no spin–orbit coupling. They hold for this slab and coverage, and the slab's size wasn't varied for this case.", "These are calculated steps on ideal slabs, and no forecast of whether or where a film grows, even where the methods agree. A rule that we built on such steps called 22 of 50 published cases of selective deposition rightly (44%), where always saying “no selectivity” gets 25.", "Our H-terminated Si(100) is taken to keep all its H, but a dimer's loss of H₂ costs only 2.2 eV on average in r²SCAN+rVV10. So a hot face has some bare dimers, whose reactions are left out, and can outweigh those that are given."], "coverages": {"about": "An energy of adding is the equation's, for each molecule that was added since the row before, and is negative where that is favourable. Heights are those of each molecule's top atom above the clean face's four highest heavy atoms. The hidden share and the widest opening (a circle's diameter) are of the molecules' van der Waals spheres, seen from straight above. The spacing is the mean distance to the nearest molecule's foot. Charges are Bader's, for each molecule's largest fragment. All but the energies are r²SCAN+rVV10's.", "in_order": [{"molecules": 0, "per_nm2": 0.0, "dipole_e_Å": 0.04, "levels_from_the_vacuum_eV": {"highest_filled": -5.24, "lowest_empty": -3.56}}, {"molecules": 1, "per_nm2": 0.8, "energy_of_adding_eV": {"r²SCAN+rVV10": -0.71, "rev-vdW-DF2": -0.71, "optB88-vdW": -0.83, "HSE06-D3(BJ)": -0.61, "ωB97M-V": -0.74}, "bonds_to_the_face": {"O–Si": {"for_each_molecule": 1.0, "mean_Å": 1.71}}, "heights_Å": [3.9], "spacing_Å": 10.9, "hidden_share": 0.13, "widest_opening_Å": 10.4, "charge_e": -0.87, "dipole_e_Å": 0.34, "levels_from_the_vacuum_eV": {"highest_filled": -4.79, "lowest_empty": -3.14}}, {"molecules": 2, "per_nm2": 1.7, "bonds_to_the_face": {"O–Si": {"for_each_molecule": 1.0, "mean_Å": 1.72}}, "heights_Å": [4.0, 4.0], "spacing_Å": 3.9, "hidden_share": 0.27, "widest_opening_Å": 7.8, "charge_e": -0.87, "dipole_e_Å": 0.54, "levels_from_the_vacuum_eV": {"highest_filled": -4.46, "lowest_empty": -2.84}}, {"molecules": 3, "per_nm2": 2.5, "bonds_to_the_face": {"O–Si": {"for_each_molecule": 1.0, "mean_Å": 1.72}}, "heights_Å": [3.9, 4.0, 4.0], "spacing_Å": 3.9, "hidden_share": 0.41, "widest_opening_Å": 5.0, "charge_e": -0.87, "dipole_e_Å": 0.72, "levels_from_the_vacuum_eV": {"highest_filled": -4.2, "lowest_empty": -2.61}}, {"molecules": 4, "per_nm2": 3.4, "bonds_to_the_face": {"O–Si": {"for_each_molecule": 1.0, "mean_Å": 1.72}}, "heights_Å": [4.0, 4.0, 4.0, 4.0], "spacing_Å": 3.8, "hidden_share": 0.55, "widest_opening_Å": 3.5, "charge_e": -0.87, "dipole_e_Å": 0.84, "levels_from_the_vacuum_eV": {"highest_filled": -4.0, "lowest_empty": -2.43}}, {"molecules": 5, "per_nm2": 4.2, "bonds_to_the_face": {"O–Si": {"for_each_molecule": 1.0, "mean_Å": 1.71}}, "heights_Å": [3.9, 4.0, 4.0, 4.0, 4.7], "spacing_Å": 3.6, "hidden_share": 0.67, "widest_opening_Å": 3.6, "charge_e": -0.87, "dipole_e_Å": 0.89, "levels_from_the_vacuum_eV": {"highest_filled": -3.93, "lowest_empty": -2.38}}, {"molecules": 6, "per_nm2": 5.1, "bonds_to_the_face": {"O–Si": {"for_each_molecule": 1.0, "mean_Å": 1.71}}, "heights_Å": [3.9, 3.9, 4.2, 4.2, 4.6, 4.6], "spacing_Å": 3.4, "hidden_share": 0.8, "widest_opening_Å": 2.5, "charge_e": -0.87, "dipole_e_Å": 0.94, "levels_from_the_vacuum_eV": {"highest_filled": -3.86, "lowest_empty": -2.32}}, {"molecules": 7, "per_nm2": 5.9, "bonds_to_the_face": {"O–Si": {"for_each_molecule": 1.0, "mean_Å": 1.71}}, "heights_Å": [3.9, 3.9, 4.1, 4.1, 4.7, 4.7, 4.7], "spacing_Å": 3.4, "hidden_share": 0.89, "widest_opening_Å": 1.5, "charge_e": -0.86, "dipole_e_Å": 0.97, "levels_from_the_vacuum_eV": {"highest_filled": -3.79, "lowest_empty": -2.25}}, {"molecules": 8, "per_nm2": 6.8, "is": "the full layer", "bonds_to_the_face": {"O–Si": {"for_each_molecule": 1.0, "mean_Å": 1.7}}, "heights_Å": [4.0, 4.0, 4.0, 4.1, 4.6, 4.6, 4.6, 4.6], "spacing_Å": 3.5, "hidden_share": 0.98, "widest_opening_Å": 0.3, "charge_e": -0.86, "dipole_e_Å": 0.95, "levels_from_the_vacuum_eV": {"highest_filled": -3.82, "lowest_empty": -2.27}}]}, "full_layer": {"criterion": "By our own criterion the layer is full once further molecules would each gain over 0.5 eV less than the first, on average. That is the least limit that we use.", "molecules": 8, "per_nm2": 6.8, "beyond": "The search saw no open site left of the sort that this form needs.", "count_by_each_method_among_the_listed_coverages": {"r²SCAN+rVV10": 8, "rev-vdW-DF2": 8, "optB88-vdW": 8, "HSE06-D3(BJ)": 8, "ωB97M-V": 8}}, "values": [{"quantity": "the energy of adding the first molecule", "eV": {"r²SCAN+rVV10": -0.71, "rev-vdW-DF2": -0.71, "optB88-vdW": -0.83, "HSE06-D3(BJ)": -0.61, "ωB97M-V": -0.74}, "agreement": "The slab's 5 methods with dispersion agree on the sign, and span 0.22 eV, or 31% of r²SCAN+rVV10's value."}, {"quantity": "the mean energy of adding a molecule, up to the full layer", "eV": {"r²SCAN+rVV10": -0.75, "rev-vdW-DF2": -0.71, "optB88-vdW": -0.88, "HSE06-D3(BJ)": -0.6, "ωB97M-V": -0.77}, "agreement": "The slab's 5 methods with dispersion agree on the sign, and span 0.28 eV, or 37% of r²SCAN+rVV10's value."}], "structure": {"about": "The full layer as r²SCAN+rVV10 relaxed it, in Å, without the hydrogens on carbon. The vacuum lies along +z.", "cell_in_the_plane": [[10.87, 0.0], [0.0, 10.87]], "molecules": ["C 4.92 1.71 18.59; C 5.19 1.62 17.12; O 5.18 2.83 16.55; O 5.35 0.58 16.51", "C 2.27 -1.25 18.48; C 2.50 -1.21 17.00; O 2.43 0.04 16.53; O 2.69 -2.19 16.30", "C 10.56 6.73 18.35; C 10.75 6.88 16.88; O 10.62 8.16 16.50; O 10.96 5.97 16.11", "C 0.43 2.74 18.85; C 1.02 2.73 17.48; O 0.11 2.61 16.53; O 2.22 2.77 17.26", "C 5.71 8.62 18.76; C 6.42 8.27 17.48; O 5.56 8.17 16.47; O 7.62 8.11 17.38", "C 3.27 5.55 18.85; C 3.84 5.51 17.46; O 2.90 5.36 16.54; O 5.03 5.57 17.22", "C 7.79 4.12 18.41; C 8.00 4.18 16.93; O 7.99 5.45 16.49; O 8.14 3.22 16.21", "C 8.45 11.03 18.82; C 9.11 10.90 17.47; O 8.22 10.76 16.49; O 10.31 10.88 17.31"], "atoms_of_the_face_that_they_are_bonded_to": "Si 3.27 4.96 14.92; Si 6.00 7.67 14.91; Si 2.19 0.48 14.91; Si 4.92 3.20 14.91; Si 7.65 5.92 14.90; Si 10.35 8.63 14.89; Si 8.70 10.37 14.90; Si 0.54 2.23 14.92"}, "notes_on_the_results": {"doubts": ["By r²SCAN+rVV10 this form wouldn't be taken up in 100 s at 100 Pa and then stay for a second, between 100 and 300 °C, so the layer may not form."]}, "run_times": ["search for a layer's packing with the learned potential PET-MAD and D3(BJ), 9 runs (87 to 143 atoms): 3 to 333 s each on 32 vCPUs (Intel Xeon).", "r²SCAN+rVV10 relaxation, with the learned potential PET-MAD choosing the steps, 3 runs (80 to 122 atoms): 13 to 90 s each on 16 vCPUs (AMD EPYC).", "r²SCAN+rVV10 single point, with a search for lower electronic states, 11 runs (80 to 128 atoms): 61 to 213 s each on 16 vCPUs (AMD EPYC, Intel Xeon).", "anneals by molecular dynamics, and relaxations with a learned potential, and not DFT, 8 runs (86 to 128 atoms): 55 to 138 s each on one shared H100.", "r²SCAN+rVV10 start of a relaxation, with the learned potential PET-MAD choosing the steps, 40 runs (86 to 128 atoms): 30 to 372 s each on 16 vCPUs (AMD EPYC, Intel Xeon).", "r²SCAN+rVV10 relaxation of a molecule in the DFT code, with the learned potential PET-MAD choosing the steps, 2 runs (2 to 8 atoms): 14 to 28 s each on 8 vCPUs (AMD EPYC).", "r²SCAN+rVV10 single point of a molecule in the DFT code, with a search for lower electronic states, 2 runs (2 to 8 atoms): 17 to 28 s each on 8 vCPUs (AMD EPYC).", "search for a layer's weakest molecule with the learned potential PET-MAD and D3(BJ) (136 atoms): 59 s on 16 vCPUs (Intel Xeon).", "rev-vdW-DF2 single point, with a search for lower electronic states, 10 runs (80 to 128 atoms): 49 to 182 s each on 16 vCPUs (AMD EPYC, Intel Xeon).", "optB88-vdW single point, with a search for lower electronic states, 10 runs (80 to 128 atoms): 39 to 185 s each on 16 vCPUs (AMD EPYC, Intel Xeon).", "HSE06-D3(BJ) single point, with a search for lower electronic states, 10 runs (80 to 128 atoms): 249 to 872 s each on 16 vCPUs (AMD EPYC, Intel Xeon).", "ωB97M-V single point, with a search for lower electronic states, 10 runs (80 to 128 atoms): 799 to 3,867 s each on 16 vCPUs (AMD EPYC, Intel Xeon).", "rev-vdW-DF2 single point of a molecule in the DFT code, with a search for lower electronic states, 2 runs (2 to 8 atoms): 10 to 15 s each on 8 vCPUs (AMD EPYC).", "optB88-vdW single point of a molecule in the DFT code, with a search for lower electronic states, 2 runs (2 to 8 atoms): 10 to 16 s each on 8 vCPUs (AMD EPYC).", "HSE06-D3(BJ) single point of a molecule in the DFT code, with a search for lower electronic states, 2 runs (2 to 8 atoms): 9 to 19 s each on 8 vCPUs (AMD EPYC).", "ωB97M-V single point of a molecule in the DFT code, with a search for lower electronic states, 2 runs (2 to 8 atoms): 25 to 56 s each on 8 vCPUs (AMD EPYC)."]}